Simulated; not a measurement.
{"property": "core-level binding energies and their shifts (XPS)", "surface": "hydroxylated wurtzite ZnO(0001), with 5.6 bridging OH per nm²", "species": "SiHMe3 (trimethylsilane), after a reaction on the surface. It is split into C3H9Si (bonded to the surface's O) and H (bonded to the surface's Zn). Within the adsorbate 1 Si–H bond opened. Within the slab 6 Zn–O and 1 O–H bonds opened and 1 O–H bond formed.", "structure_from": "r²SCAN+rVV10 in our DFT code relaxed it, after a search with a learned potential. That search was for the whole adsorbate and met this product on the way, so other products may lie lower, and the barrier to it wasn't calculated. In that functional it lies at -1.55 eV from the clean slab and the free adsorbate.", "series": ["Core levels of the products of the adsorption of trimethylsilyl compounds, Me3SiX, on hydroxylated wurtzite ZnO(0001), with 5.6 bridging OH per nm², changing the group X", "Core levels of the products of the adsorption of SiHMe3 on hydroxylated (0001) faces of semiconductors, changing the compound", "Core levels of the products of the adsorption of SiHMe3 on hydroxylated crystalline oxides, changing the oxide"], "slab": "The slab was cut from the bulk crystal, with 4 bilayers, of which the lowest 2 are held. It has one OH for every two top Zn, at places that were sought with the learned potential PET-MAD and ranked in r²SCAN+rVV10. Its back has H on half of the O, which fills its bands. Here its cell has 22 H, 54 O, 48 Zn, Si and 3 C in all, on 1.08 nm², which makes 0.92 of the added species per nm². The slab is undoped, so the field of the crystal's spontaneous polarisation isn't screened by carriers.", "definition": "A binding energy is the energy that takes one electron out of that atom's core shell, with the other electrons relaxed and the nuclei held, as in the main line of an X-ray photoelectron spectrum (XPS). It counts from the clean face's vacuum level, with the substrate's own lines held where they are on the clean face, as spectra are aligned in practice. A measured spectrum counts from the sample's Fermi level, and so lies several eV lower, so it's the distances between the lines here, the substrate's included, that compare with one. A shift is this line less the other, so that a positive one is a higher binding energy. Its initial-state part is the change in the depth of the shell's Kohn–Sham level without a hole, and its final-state part is the rest, which is negative where the hole is better screened. Satellites, multiplets and vibrations are left out.", "method": "Plane-wave PAW DFT in VASP 6.6.1, in r²SCAN, HSE06 and PBEsol, all on that one structure, with a cutoff of 450 eV, real-space projectors, Gaussian smearing of 0.05 eV, the Γ point, and the Coulomb kernel cut off across the vacuum. The PAW files are H, O, Zn, Si_GW and C. Each energy is the difference of two self-consistent total energies, with and without the hole (ΔSCF). The hole is spherical and has no spin, and the rest of the core is frozen. The runs have no spin. The electron leaves the slab. Our own classical correction turns the thin slab, with a hole in every cell, into a thick solid with one hole. It treats the hole as a charge in a layered dielectric (after Komsa and Pasquarello, Phys. Rev. Lett. 110, 095505, 2013), whose permittivity is the slab's own answer to a field in r²SCAN. With a hole the bands' fillings are held, with few or no empty bands, so VASP's warnings of too few bands and of their order are expected. The energy is minimised until a step gains under 3 meV, or for at most 16 steps (twice, if those still gain over 30), in PBEsol from the ground state's orbitals, and then in each other functional from the last one's. That aims at the state which grows out of the ground state, though where the hole pulls an empty level down, electrons can drift into it. Charges are Bader's, from critic2, and count the hole's own. They're only a rough guide to a shift, since a hole makes its atom's basin swell, and the border between two atoms of one element moves easily. So a species' gain of Bader electrons overstates what the hole draws from the slab, most of all where its atom is bonded to the surface. A bond here is a distance within about 0.4 Å of the sum of two covalent radii. For H that is 0.3 Å, so a line's fragment may be named without an H that bridges to the surface.", "scale": "The calculation gives only differences, so each functional is made to match one measured line of each element, which no shift depends on: Si 2p3/2 at 107.1 eV in SiH4 gas (our estimate from the 107.3 eV that Ozaki et al., 2016 give for Si 2p, which we take for the doublet's centre); C 1s at 290.84 eV in CH4 gas (as given by Wang and Chong, 2025); O 1s at 539.9 eV in H2O gas (as given by Ozaki et al., 2016); Zn 2p3/2 at 1021.8 eV from the Fermi level in zinc (as given by the X-Ray Data Booklet), with HSE06 made to match r²SCAN on ZnMe2 gas instead. ", "known_errors": "Our lab check was on OH, water and small molecules on oxides, half of them on TiO₂. r²SCAN missed 14 measured shifts between two lines of one element in one sample by 0.30 eV on average, or 11% of their mean size (HSE06 by 0.31 eV and PBEsol by 0.29 eV), and by 1.1 at most, and had the right sign in 14 of the 14 of 0.2 eV or more. It missed 4 distances between lines of unlike elements by 0.34 eV on average, or 0.16% (HSE06 by 0.26 eV and PBEsol by 0.53 eV), and by 0.5 at most. That met our own marks. It had no case like this one, with such a species on this sort of substrate, so these values' errors may be larger. The scale of Zn is set in a metallic crystal, and carries over to other materials less well. On such scales r²SCAN's binding energies of gases were off from measurements by -0.1 to +0.1 eV for Sn, -1.2 to -0.3 eV for Ti, -1.1 to -0.3 eV for Cr, +0.3 to +0.4 eV for Fe and +0.2 to +0.9 eV for Co (at most 0.3%), and no other element was tested. A distance between such a line and another element's has that error too, and shifts between like compounds should be surer. On the molecules by which we chose the PAW files, r²SCAN's shifts differed on average from those of all-electron PySCF, whose whole core relaxes, by 0.18 eV for Si (7%; 6 molecules; 0.11 eV in the final-state part alone), 0.05 eV for C (1%; 10 molecules; 0.03 eV in the final-state part alone), 0.03 eV for O (2%; 8 molecules; 0.05 eV in the final-state part alone) and 0.14 eV for Zn (6%; 3 molecules; 0.29 eV in the final-state part alone). In tests on a few insulators and semiconductors, a line moved by 0.03 eV on average and 0.16 at most with the holes twice as far apart, at the same coverage (21 holes, in PBEsol); by 0.03 eV on average and 0.10 at most with a thicker slab (9 holes, in PBEsol); by 0.01 eV on average and 0.08 at most with a finer k-mesh (15 holes, in PBEsol); by 0.03 eV on average and 0.13 at most with a cutoff of 600 eV and exact projectors (9 holes, in r²SCAN). Between our thin slabs of one compound, the distance of the substrate's own lines from each other varies by up to about 0.4 eV (0.7 in SrTiO₃). No shift of a surface species from a free molecule was checked against measurements, and such a one also has the error of the face's vacuum level. The lines are for this coverage, and include the field of the species in the other cells. In three PBEsol tests outside metals, a quarter of the coverage moved a line by 0.14 to 0.37 eV, or 14 to 27% of the species' change to the vacuum level. A line also depends on its structure: bonds 0.02 Å shorter moved one molecule's Hf 4f by 0.22 eV.", "not_calculated": "The lines of 1 further sort of atom in or beside the species.", "substrate": {"about": "Its own lines are of a hole on one atom near the clean slab's middle, which is only 5 Å under its outermost atoms, moved by their initial-state shifts to the mean of that element's atoms there.", "doubt": "This polar slab has a field of its own, which tilted the inner levels by about 0.14 eV a bilayer in a PBEsol test of one ending. That lowers the top's lines against the substrate's own by roughly 0.2 eV, which isn't taken out, and can be most of a shift.", "binding_energy_eV": {"Zn 2p3/2": {"r²SCAN": 1024.07, "HSE06": 1024.06, "PBEsol": 1024.09}, "O 1s": {"r²SCAN": 533.28, "HSE06": 533.11, "PBEsol": 533.52}}, "standard_deviation_of_those_atoms'_levels_in_r²SCAN_eV": {"Zn": 0.13, "O": 0.07}, "electronic_permittivity_in_the_slab's_middle_in_r²SCAN": 4.6, "change_of_the_vacuum_level_from_the_clean_face's_in_r²SCAN_eV": 1.43}, "lines": [{"line": "Si 2p3/2", "atom": "Si1", "which_is": "Si in C3H9Si, bonded to 3 C, and to O of the surface", "atoms_like_it_with_itself": 1, "bond_lengths_ang": {"C": [1.87, 1.87, 1.88], "surface O": [1.63]}, "height_over_the_clean_face's_outermost_heavy_atom_ang": 2.2, "binding_energy_eV": {"r²SCAN": 103.45, "HSE06": 103.42, "PBEsol": 103.5}, "shifts": [{"from": "free SiHMe3's Si bonded to H and 3 C", "eV": {"r²SCAN": -2.51, "HSE06": -2.57, "PBEsol": -2.49}, "initial-state_part_in_r²SCAN_eV": -1.44, "final-state_part_in_r²SCAN_eV": -1.07}], "in_r²SCAN": {"bader_charge_without_and_with_the_hole_e": [2.91, 2.27], "species'_gain_of_bader_electrons_with_the_hole": 0.26, "correction_for_the_hole's_images_already_included_eV": 3.5}}, {"line": "C 1s", "atom": "C2", "which_is": "C in C3H9Si, bonded to 3 H and Si", "atoms_like_it_with_itself": 3, "bond_lengths_ang": {"H": [1.09, 1.09, 1.09], "Si": [1.87]}, "height_over_the_clean_face's_outermost_heavy_atom_ang": 3.4, "binding_energy_eV": {"r²SCAN": 287.24, "HSE06": 287.22, "PBEsol": 287.35}, "shifts": [{"from": "free SiHMe3's C bonded to 3 H and Si", "eV": {"r²SCAN": -2.68, "HSE06": -2.72, "PBEsol": -2.64}, "initial-state_part_in_r²SCAN_eV": -1.73, "final-state_part_in_r²SCAN_eV": -0.95}], "in_r²SCAN": {"bader_charge_without_and_with_the_hole_e": [-0.71, -1.38], "species'_gain_of_bader_electrons_with_the_hole": 0.09, "range_of_the_like_atoms'_initial-state_shifts_from_this_one_eV": [0.0, 0.11], "correction_for_the_hole's_images_already_included_eV": 3.68}}, {"line": "O 1s", "atom": "O3", "which_is": "surface O bonded to Zn, and to Si of the species", "atoms_like_it_with_itself": 1, "bond_lengths_ang": {"Zn": [1.94], "species Si": [1.63]}, "hydrogen_bonds": ["accepted from O, 1.65 Å from the H"], "height_over_the_clean_face's_outermost_heavy_atom_ang": 0.7, "binding_energy_eV": {"r²SCAN": 533.26, "HSE06": 533.12, "PBEsol": 533.44}, "shifts": [{"from": "the substrate's own line", "eV": {"r²SCAN": -0.01, "HSE06": 0.01, "PBEsol": -0.09}, "initial-state_part_in_r²SCAN_eV": -0.8, "final-state_part_in_r²SCAN_eV": 0.79}], "in_r²SCAN": {"bader_charge_without_and_with_the_hole_e": [-1.51, -0.88], "correction_for_the_hole's_images_already_included_eV": 3.28}}, {"line": "Zn 2p3/2", "atom": "Zn4", "which_is": "surface Zn bonded to H and 3 O", "atoms_like_it_with_itself": 1, "bond_lengths_ang": {"H": [1.56], "O": [2.01, 2.03, 2.07]}, "height_over_the_clean_face's_outermost_heavy_atom_ang": -1.0, "binding_energy_eV": {"r²SCAN": 1023.99, "HSE06": 1023.93, "PBEsol": 1024.02}, "shifts": [{"from": "the substrate's own line", "eV": {"r²SCAN": -0.08, "HSE06": -0.13, "PBEsol": -0.07}, "initial-state_part_in_r²SCAN_eV": 0.16, "final-state_part_in_r²SCAN_eV": -0.24}], "in_r²SCAN": {"bader_charge_without_and_with_the_hole_e": [1.03, 1.63], "correction_for_the_hole's_images_already_included_eV": 2.96}}, {"line": "O 1s", "atom": "O5", "which_is": "surface O bonded to 2 H and Zn", "atoms_like_it_with_itself": 1, "bond_lengths_ang": {"H": [0.97, 1.01], "Zn": [2.03]}, "hydrogen_bonds": ["donated to O, 1.65 Å from the H", "donated to O, 2.08 Å from the H"], "height_over_the_clean_face's_outermost_heavy_atom_ang": 0.5, "binding_energy_eV": {"r²SCAN": 536.14, "HSE06": 536.08, "PBEsol": 536.09}, "shifts": [{"from": "the substrate's own line", "eV": {"r²SCAN": 2.87, "HSE06": 2.97, "PBEsol": 2.56}, "initial-state_part_in_r²SCAN_eV": 1.11, "final-state_part_in_r²SCAN_eV": 1.76}], "in_r²SCAN": {"bader_charge_without_and_with_the_hole_e": [-1.34, -0.85], "correction_for_the_hole's_images_already_included_eV": 3.15}}, {"line": "Zn 2p3/2", "atom": "Zn6", "which_is": "surface Zn bonded to 4 O", "atoms_like_it_with_itself": 5, "bond_lengths_ang": {"O": [1.97, 1.99, 2.01, 2.08]}, "height_over_the_clean_face's_outermost_heavy_atom_ang": -1.2, "binding_energy_eV": {"r²SCAN": 1024.61, "HSE06": 1024.65, "PBEsol": 1024.57}, "shifts": [{"from": "the substrate's own line", "eV": {"r²SCAN": 0.54, "HSE06": 0.59, "PBEsol": 0.49}, "initial-state_part_in_r²SCAN_eV": 0.29, "final-state_part_in_r²SCAN_eV": 0.25}], "in_r²SCAN": {"bader_charge_without_and_with_the_hole_e": [1.29, 1.86], "range_of_the_like_atoms'_initial-state_shifts_from_this_one_eV": [-0.43, 0.08], "correction_for_the_hole's_images_already_included_eV": 2.92}}], "agreement_of_the_functionals": {"shifts_whose_sign_they_agree_on": 4, "shifts_whose_sign_they_disagree_on": 0, "other_shifts_within_0.1_eV_of_zero_in_one_or_more": 2, "their_mean_span": "0.14 eV, or 9% of the shifts' mean size"}, "clean_face's_top_atoms'_binding_energies_in_r²SCAN_eV": ["O bonded to H and 3 Zn, 0.0 Å deep: 534.63", "Zn bonded to 5 O, 1.1 Å deep: 1024.53", "Zn bonded to 4 O, 1.4 Å deep: 1024.38", "O bonded to 4 Zn, 1.7 Å deep: 533.29", "O bonded to 4 Zn, 2.1 Å deep: 533.06"], "structure": {"about": "In Å, with z along the outward normal. The atoms with lines are numbered, and the rest of the species and the slab's nearest atoms follow.", "cell_ang": [[11.174, 0.0, 0.0], [-5.587, 9.677, 0.0], [0.0, 0.0, 26.0]], "atoms": ["Si1 0.00 0.00 0.00", "C2 1.39 0.40 1.19", "O3 0.52 0.32 -1.51", "Zn4 -2.91 -0.91 -3.28", "O5 -8.30 -0.84 -1.77", "Zn6 -5.79 -2.62 -3.49", "H 2.28 -0.19 0.99", "H 1.09 0.21 2.23", "H 1.67 1.46 1.12", "C -0.42 -1.82 0.15", "H 0.40 -2.45 -0.22", "H -1.32 -2.03 -0.43", "H -0.62 -2.11 1.19", "C -1.51 0.98 0.50", "H -1.86 0.63 1.48", "H -1.31 2.06 0.60", "H -2.33 0.85 -0.21", "H -8.14 -1.75 -1.45", "H -9.22 -0.49 -1.52", "H -3.02 -0.99 -1.72", "Zn -0.06 0.59 -3.34", "O -7.53 -2.47 -4.41", "O -4.85 -0.93 -3.98", "O -4.69 -4.22 -3.95", "O -2.03 -2.43 -4.26", "O -1.90 0.65 -4.09", "Zn -8.48 -0.93 -3.78", "O -7.11 -3.43 -2.09", "H -1.13 -3.93 -1.37", "H -0.96 2.33 -1.48", "H -6.83 -4.12 -1.47", "O -1.10 -4.12 -2.31", "O -1.31 2.97 -2.10", "Zn -8.31 -4.08 -3.60", "O -10.40 -1.07 -4.11", "O -7.52 0.65 -4.33", "Zn -4.69 -4.19 -6.00", "O 0.96 2.21 -4.03", "Zn -4.71 -0.94 -5.98", "Zn -2.75 -4.12 -3.59", "O -5.57 -2.57 -6.72"]}, "run_times": ["the ground state of a slab in VASP, in PBEsol and then r²SCAN and then HSE06, with its answer to a field (128 atoms): 1,718 s on 16 vCPUs (AMD EPYC).", "a core hole of a slab in VASP, in PBEsol and then r²SCAN and then HSE06, 6 runs (128 atoms): 1,377 to 2,042 s each on 16 vCPUs (AMD EPYC, Intel Xeon)."]}